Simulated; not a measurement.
{"formula": "Na4ZnP6O18·6H2O", "space_group": "P-1", "property": "band gap under pressure", "method": {"name": "r²SCAN, from cells of slightly less and more volume with the shape and atoms relaxed, at 0 K", "program": "dft", "known_error": "In our tests of r²SCAN on nine mostly stiff crystals without moments, the gap's dE/d ln V was on average 1.0 eV from the measured one and its dE/dP 7 meV per GPa, though a soft crystal's error per GPa can be many times that."}, "notes": ["The remaining notes are on the crystal's structure and ground state.", "The gap in r²SCAN is typically 20 to 30% too narrow, by our tests."], "values": {"gap_slope_with_pressure_meV_per_GPa": 61.9, "gap_slope_with_log_volume_eV": -1.97, "least_direct_gap_slope_with_log_volume_eV": -1.92, "hydrostatic_bulk_modulus_GPa": 31.8}, "structure": {"cell": {"a": 7.351, "b": 9.092, "c": 9.225, "alpha": 64.41, "beta": 74.64, "gamma": 71.93}, "sites": [["Na", "2i", 0.1475, 0.1571, 0.5933], ["Na", "2i", 0.3692, 0.7823, 0.4771], ["Zn", "1a", 0, 0, 0], ["H", "2i", 0.2583, 0.4712, 0.4968], ["H", "2i", 0.3221, 0.7908, 0.0862], ["H", "2i", 0.1947, 0.687, 1.0771], ["H", "2i", 0.2858, 0.4184, 0.3555], ["H", "2i", 0.3407, 0.8427, 0.7938], ["H", "2i", 0.5204, 0.8911, 0.6707], ["P", "2i", 0.0418, 0.5664, 0.743], ["P", "2i", 0.1486, 0.1256, 0.2136], ["P", "2i", 0.3131, 0.2413, 0.8708], ["O", "2i", 0.014, 0.7038, 0.8188], ["O", "2i", 0.0594, 0.0033, 0.2046], ["O", "2i", 0.1141, 0.6409, 0.5647], ["O", "2i", 0.1348, 0.5018, 0.2031], ["O", "2i", 0.1791, 0.1649, 0.8424], ["O", "2i", 0.2184, 0.4361, 0.8333], ["O", "2i", 0.2312, 0.0769, 0.3631], ["O", "2i", 0.2372, 0.7937, 0.0181], ["O", "2i", 0.3167, 0.1741, 0.0626], ["O", "2i", 0.3256, 0.3781, 0.462], ["O", "2i", 0.3871, 0.8879, 0.6773], ["O", "2i", 0.4829, 0.7772, 0.2104]], "relaxed_in": "r²SCAN", "starting_structure": "a measured one from the Crystallography Open Database"}, "ground_state": {"method": "r²SCAN", "program": "dft", "energy_above_hull_meV_per_atom": 24, "band_gap_eV": 5.85, "magnetic_order": "none"}, "notes_on_the_results": {"notes": ["With 2% less and more volume (steps of 0.02 in ln V), and the shape and atoms relaxed, the pressure changes by +0.67 and −0.61 GPa, which is a bulk modulus of 31.8 GPa. Each 1% of volume changes a by 0.36%, b by 0.20% and c by 0.31%, and the angles too.", "The r²SCAN gap changes by +38 meV when squeezed and by −40 meV when stretched, so dE/d ln V is −1.97 eV and dE/dP is 61.9 meV per GPa.", "The least direct gap changes by +37 meV when squeezed and by −40 meV when stretched, so its dE/d ln V is −1.92 eV and its dE/dP is 60.5 meV per GPa."]}, "run_times": {"this_property": ["r²SCAN relaxation in a fixed cell, 11 runs (47 atoms, 80 k-points): from 26 s (2 steps) to 3.5 min (9 steps) on 16 vCPUs, summing to 15 min.", "r²SCAN single point with band energies, 3 runs (47 atoms, bands at 64 k-points): from 18 s to 39 s (both of those: 3×3×3 k-mesh) on 16 vCPUs, summing to 82 s.", "Together these used 4.4 vCPU-hours."]}}